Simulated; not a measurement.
{"formula": "CaInP", "space_group": "P4/nmm", "property": "band gap", "method": {"name": "HSE06, without phonons or spin–orbit coupling, but for the values that name the coupling", "program": "dft", "known_error": "In our tests HSE06 closed several narrow gaps, of up to 0.3 eV, and an optical one of 0.75 eV. A zero can also be false where the real crystal has a lower symmetry."}, "structure": {"origin_choice": 2, "cell": {"a": 4.102, "c": 9.056}, "sites": [["Ca", "2c", 0.25, 0.25, 0.1538], ["In", "2c", 0.25, 0.25, 0.564], ["P", "2c", 0.25, 0.25, 0.8345]], "relaxed_in": "r²SCAN+rVV10", "starting_structure": "a calculated one, made by putting other elements into a structure from the Materials Project or the Crystallography Open Database and relaxing it with the learned potential PET-OMat"}, "values": {"band_gap_eV": 0.0, "band_gap_with_spin_orbit_eV": 0.0}, "ground_state": {"method": "r²SCAN+rVV10", "program": "dft", "energy_above_hull_meV_per_atom": 46, "band_gap_eV": 0.0, "magnetic_order": "none"}, "notes_on_the_results": {"notes": ["When HSE06 is made self-consistent with spin–orbit coupling, there is still no gap."]}, "run_times": {"this_property": ["HSE06 single point with band energies (6 atoms, 147 k-points, bands at 5 k-points): 27 s on 16 vCPUs (AMD EPYC).", "r²SCAN+SOC single point with band energies (6 atoms, 192 k-points, with a search for the band edges over many further k-points): 12 s on 16 vCPUs (AMD EPYC).", "HSE06+SOC single point with band energies (6 atoms, 147 k-points, bands at 3 k-points): 92 s on 16 vCPUs (AMD EPYC).", "r²SCAN single point, 2 runs (6 atoms): 5 s (64 k-points) and 12 s (576 k-points) on 4 vCPUs (AMD EPYC).", "r²SCAN single point with band energies (6 atoms, 294 k-points, bands at 148 k-points): 13 s on 4 vCPUs (AMD EPYC).", "Together these used 37 vCPU-minutes."]}}